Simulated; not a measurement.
{"fragment": "CH2CCH2", "formula": "C3H4", "covered_by": "Cl*, 2 in the cell, or 1.9 a nm²", "face": "δ-Ni₂Si(100)", "about": "Part of a network of reactions for the thermal atomic layer deposition of Ni2Si on itself. The slab was cut from the crystal at rev-vdW-DF2's lattice (a = 5.016, b = 3.715, c = 7.040 Å), and is 6.9 Å thick, with its lowest 44% of atoms held and Ni outermost. In rev-vdW-DF2 it had the lowest surface energy, by only 1 to 3%, of 57 endings of 9 low-index faces that aren't polar, each in its smallest cell, at chemical potentials midway between those of the film's equilibria with its two neighbouring solids. In rev-vdW-DF2's tests of this slab with Cl, CO and an adatom, a finer k-mesh than the energies' moved an energy of adsorption by up to 0.007 eV (0.5%), a wider cell (where the site was the same) by 0.009 eV (0.7%), and more held layers by 0.07 eV (5.0%), where the percentages are of those energies' mean size. The film is taken to be this form of the crystal, though it may grow in another, or be amorphous.", "method": "Plane-wave PAW DFT in our DFT code. rev-vdW-DF2 made the structures and vibrations, from starts that learned potentials proposed, and r²SCAN+rVV10, optB88-vdW and RPBE are single points on those structures. optB88-vdW is close kin to rev-vdW-DF2, so their agreement shows little. RPBE has no dispersion, so it binds large fragments too weakly, to the slab and to each other. A star marks what is adsorbed. Energies are electronic, with no zero-point energy unless they say so. PET-MAD ran with D3 dispersion. The slab is Ni48Si24, with its lowest 32 atoms held, in a cell of 1.05 nm² by 22.5 Å, with a dipole correction. Its k-mesh is 2×2 shifted for structures and 3×3 for energies, which are extrapolated from a Gaussian smearing of 0.2 eV. Each energy had a search for lower electronic states. rev-vdW-DF2's also tested for a magnet, and the other methods have spin only where it found one. In a bond or a structure the slab's atoms are marked (s) and the layer's (l), and z is from the slab's highest atom under the layer alone. Atoms count as bonded within 1.22 times the sum of their covalent radii plus 0.1 Å, and hollows of different stacking aren't told apart. Wavenumbers are with the slab held still, so by the reduced mass the stretch of a bond to one of its atoms is too low, by up to about half where that atom is much the lighter. The layer is held still too, so the stretch of a heavy atom's bond to one of its light atoms can be several times too low. The layer's copies are spectators, and whatever the equation names is added to them. Every structure has that same count, which stay whole on the slab but are arranged anew, and its energy is taken against the layer alone, as its own search arranged it, which needn't be the lowest way. What is added can squeeze the spectators into the rest of a small cell, which can cost more than on a wide face at this coverage. Only a metal atom that is added, bare or in a complex, may bond to spectators, and not if one of its ligands is their like. Any other bond to one counts as another species, and so as another step. Whether such a layer would form, or last at a process's temperature, isn't tested here.", "the_layer_alone_in_rev-vdW-DF2": {"copies_by_their_bonds": {"Cl to 2 Ni": 2}}, "known_errors": ["Against 9 binding energies of H, O and small molecules on Ru, Rh and Ir, derived from measurements, the mean absolute error was 0.33 eV (29% of the mean size) in rev-vdW-DF2, 0.49 (43%) in r²SCAN+rVV10, 0.33 (29%) in optB88-vdW and 0.29 (25%) in RPBE. In rev-vdW-DF2, all of them were too strong. RPBE's error is mostly that of NH₃ and two alkanes, which it binds too weakly or not at all. In rev-vdW-DF2, 7 differences between them of over 0.2 eV (0.61 on average) were 25% off, and 100% had the right sign. So rev-vdW-DF2 missed our pass mark (0.2 eV and 25%, with differences under 50% off and 85% right in sign). Trends between faces are barely tested. No measured case had a halogen, a precursor or a large ligand, or was on Mo or a compound.", "That check is of clean faces. Among spectators only two values were checked, water's binding among O on Ru and CO's barrier to burning among O on Rh (with 0.44 of a layer, against the measured 0.5), and the mean absolute error was 0.18 eV (20% of the mean size) in rev-vdW-DF2, 0.33 (37%) in r²SCAN+rVV10, 0.18 (21%) in optB88-vdW and 0.27 (30%) in RPBE. These are too few for a pass.", "A lower arrangement may exist. A fragment that is no step's reactant has seldom had such a start.", "Of 161 random states and tops on covered faces, a search twice as long from another seed found one lower by over 0.1 eV for 29 (18%), by 1.12 eV at most, and only a higher one for 25. It found one for 1 of the 2 that had none.", "In 14 random cases with no spin in the narrower cells, VASP's r²SCAN+rVV10 gave the saddles' heights over their two ends within 0.008 eV of this program's on average (1.0% of their mean size), and 0.04 eV at worst."], "search": "The learned potential PET-MAD relaxed 64 starts, and then 32 changes to the lowest. One more had DFT's state on the clean face, held while the spectators settled. Another learned potential relaxed the lowest again. DFT relaxed 6 of the proposed structures.", "reaction": "CH2CCH2(g) → CH2CCH2*", "its_energy_eV": {"covered": {"rev-vdW-DF2": -1.48, "r²SCAN+rVV10": -1.68, "optB88-vdW": -1.39, "RPBE": -0.56, "range": "1.12 eV, 88% of their mean size (0.29 eV without RPBE)", "signs": "agree"}, "clean": {"rev-vdW-DF2": -1.75, "r²SCAN+rVV10": -1.97, "optB88-vdW": -1.63, "RPBE": -0.88}}, "rise_from_the_clean_face_eV": {"rev-vdW-DF2": 0.27, "r²SCAN+rVV10": 0.29, "optB88-vdW": 0.24, "RPBE": 0.32, "range": "0.08 eV, 29% of their mean size (0.05 eV without RPBE)", "signs": "agree"}, "in_rev-vdW-DF2": {"bonded": "C to 1 Ni (×2); C to 2 Ni", "bonded_on_the_clean_face": "C to 1 Ni (×2); C to 2 Ni", "bonds_to_the_slab_Å": {"C1–Ni(s)": [2.09], "C4–Ni(s)": [2.0, 2.04], "C5–Ni(s)": [2.07]}, "own_bonds_Å": {"C1–H2": 1.09, "C1–H3": 1.1, "C1–C4": 1.39, "C4–C5": 1.4, "C5–H6": 1.09, "C5–H7": 1.1}, "bader_charge_e": -0.26, "bader_charges_e": {"C1": -0.09, "H2": 0.06, "H3": 0.06, "C4": -0.29, "C5": -0.1, "H6": 0.04, "H7": 0.06}, "work_function_eV": {"the_layer_alone": 5.47, "with_it": 4.91}, "wavenumbers_cm-1": "99 186 199 251 308 363 412 623 727 848 890 945 963 1021 1376 1409 1546 2981 2996 3054 3073", "to_the_nearest_spectators_Å": ["H2–Cl(l) 3.12", "H6–Cl(l) 4.95"], "structure_Å": "C1 0.00 0.00 1.79; H2 0.66 0.85 1.58; H3 0.24 -0.57 2.70; C4 -1.28 -0.10 1.26; C5 -2.61 -0.32 1.64; H6 -3.14 -1.24 1.39; H7 -2.97 0.19 2.54; Ni(s) -0.01 -1.12 0.03; Ni(s) -2.44 0.99 0.05; Cl(l) 0.08 3.89 1.28; Cl(l) -6.10 -5.20 1.59"}, "run_times": ["a search for a fragment's layers with the learned potential PET-MAD (86 atoms): 2,637 s on 16 vCPUs (AMD EPYC).", "anneals by molecular dynamics, and relaxations with a learned potential, and not DFT (74 atoms): 110 s on one shared H100.", "relaxations with a learned potential, and not DFT, 2 runs (74 to 81 atoms): 1 s each on one shared H100.", "rev-vdW-DF2 relaxation of a slab in our DFT code, 11 runs (74 to 81 atoms): 41 to 263 s each on 16 vCPUs (AMD EPYC, Intel Xeon).", "rev-vdW-DF2 single point on a slab in our DFT code, with a search for lower electronic states, 4 runs (74 to 81 atoms): 25 to 727 s each on 16 vCPUs (AMD EPYC, Intel Xeon).", "a search for a fragment's poses with the learned potential PET-MAD (79 atoms): 677 s on 16 vCPUs (Intel Xeon).", "a search for a fragment's poses among spectators with the learned potential PET-MAD (81 atoms): 552 s on 16 vCPUs (Intel Xeon).", "a search for spectators' places around a held fragment with the learned potential PET-MAD (81 atoms): 124 s on 16 vCPUs (Intel Xeon).", "r²SCAN+rVV10 single point on a slab in our DFT code, with a search for lower electronic states, 2 runs (74 to 81 atoms): 150 to 234 s each on 16 vCPUs (AMD EPYC, Intel Xeon).", "optB88-vdW single point on a slab in our DFT code, with a search for lower electronic states, 2 runs (74 to 81 atoms): 43 s each on 16 vCPUs (AMD EPYC).", "RPBE single point on a slab in our DFT code, with a search for lower electronic states, 2 runs (74 to 81 atoms): 46 to 77 s each on 16 vCPUs (AMD EPYC, Intel Xeon).", "rev-vdW-DF2 force constants of an adsorbate by finite differences in our DFT code, 2 runs (81 atoms): 168 to 437 s each on 16 vCPUs (AMD EPYC, Intel Xeon)."]}